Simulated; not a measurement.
{"property": "capture of carriers at a defect's level", "host": "α-Al₂O₃", "formula": "Al2O3", "space_group": "R-3c", "defect": "C on a site of O next to an interstitial Cu", "symbol": "C_O–Cu_i", "level": "(0/-1)", "series": ["Capture at the levels of C_O–Cu_i in α-Al₂O₃", "Capture at the (0/-1) level of C_O in α-Al₂O₃, alone and with a neighbouring defect", "Capture at the (0/-1) level of Cu_i in α-Al₂O₃, alone and with a neighbouring defect"], "method": "Every value is calculated by DFT, and not measured, in our plane-wave PAW DFT code. Each is under its method's name: the screened hybrid HSE06; DD-r²SCAN, which is r²SCAN with a share of 1/ε∞ = 0.322 of unscreened exact exchange; the middle-range hybrid HISS; or plain r²SCAN, whose gap is too narrow. The cell has 190 sites, on r²SCAN's lattice, with one mean-value k-point and smooth cutoffs centred on 510 eV (HSE06 and HISS) and 540 eV (DD-r²SCAN and r²SCAN). Each charge's start came from a search of many sites, shapes and spins in r²SCAN and HSE06, on an earlier build. HSE06 relaxed those starts. To find two states that a downhill path joins, one charge's structure is then given the other charge and relaxed. Each method relaxed both states at those spins, and followed each along the line through the minima, with closed shells kept unpolarised. Lower electronic states were searched for at both minima's structures, and not at the other points. The points take a looser SCF tolerance than the default, which moved a test's energy by under 0.2 meV. Where the carrier leaves its orbital on the defect, the difference of the two curves is extended as a straight line. Levels have Kumagai and Oba's correction (Phys. Rev. B 89, 195205), and count from that method's own band edges. The ions beyond the cell are added, as a second vibration that a point charge displaces, to the relaxation energies, Huang–Rhys factors, light, barriers and cross-sections. Cross-sections follow Alkauskas, Yan and Van de Walle (Phys. Rev. B 90, 075202), on each method's anharmonic curves. All take HSE06's electron–phonon coupling with the bands within 26 meV of the edge, uncorrected for the cell's charge, and a point charge's Sommerfeld factor at HSE06's harmonic mean mass. That analysis is by our own code. There is no spin–orbit coupling, dispersion term, vibrational entropy or narrowing of the gap by vibrations.", "lab_check": {"result": "This kind missed most of the marks that were set before it was compared with measurements. Only its levels passed. The figures are HSE06's, mostly for Si, Ge and GaN, and no gate oxide or silicon nitride was checked.", "levels": "Passed in HSE06 and DD-r²SCAN, and missed in the other two. 55 of 57 were found, and missed by 0.13 eV on average (10% of the gap), and by up to 0.67. DD-r²SCAN's missed by 0.13, HISS's by 0.18 and r²SCAN's by 0.28. Differences within a host missed by 0.14 eV, which is 90% of their mean size, though those over 0.2 eV had the right sign in 93% of pairs. The only three in oxides (Ga₂O₃ and ZnO) were all about 0.4 eV too shallow (34 to 71% of their depth). HSE06's gaps of GaN and AlN are 8% too narrow, and the other hybrids' 5 to 16% too wide. Oxides' gaps may be further off.", "relaxation_energies": "Missed. 20 were too large by 0.17 eV on average (53% of the measured mean), as an offset and not a factor, and the other hybrids' were larger still. In GaN about 0.07 eV of that comes from how the measured ones are defined. Changes within a host were good to 28%, and those over 0.1 eV had the right sign in 96% of pairs. Ten phonon energies were 37% too low, largely as they leave out the ions beyond the cell.", "light": "Missed. All 16 energies were too low, by 0.45 eV on average (17%; DD-r²SCAN's missed by 12% and HISS's by 11%) and by up to 1.3 in ZnO, though changes over 0.2 eV within a host all had the right sign. Ten widths in GaN were within 11% on average, but their order was unreliable.", "cross_sections": "Missed badly. 30 of 44 got a value. The 16 that release under three times their relaxation energy were off by a median factor of 10, and by up to 10⁵. The other 14 were off by a median factor of about 6,000, and by up to 10¹⁰ or more, nearly all too low, as were all 7 at attractive centres.", "barriers": "Missed. The cross-sections' own had a value for only 11, which missed by 0.02 eV on average, or as much as their size. Of the 16 classical barriers on the curves, 8 were under 0.1 eV, and the rest were 0.12 to 2.3 eV. So a high barrier or a small cross-section here doesn't show that the real capture is slow."}, "known_error": "A random sample, of 69 levels of 25 defects, was repeated in HSE06 in a cell about twice as large, at one k-point. In gaps over 2 eV the levels moved by 0.3% of the gap on average, the relaxation energies by 1.5% of their mean and the barriers by 5% of theirs. In narrower gaps those were 1.3%, 7% and 27%, the last mostly in a few cases. Cross-sections typically moved under twofold, but at worst by over 10⁵ (in Ge). By the later, fuller set of those repeats, about one in nine distances between the minima, and one in seven Huang–Rhys factors, moved by 10% or more. Searching 26 crossings in all coordinates changed their barriers by about 20% of their mean, and lowered 5 by over 0.1 eV. In a small cell, VASP's HSE06 repeated 172 sums of the two relaxation energies to 0.3% of their mean in the wider gaps, and to 0.5% in the narrower. In one more it ended in another electronic state, and was 55% higher. A barrier that rests on an extended curve is rough. Searching 61 defects again, with three times the random moves, found a lower state at 7 of their 183 stable charges (4%).", "definitions": "Q is the mass-weighted distance along the straight line from the higher charge's minimum (x = 0) to the lower's (x = 1). A charge's relaxation energy is its energy at the other's structure above its own minimum. Its phonon energy is from the cell's curvature along Q about that minimum, and its Huang–Rhys factor counts the phonons in its relaxation. A barrier on the curves is the least classical energy at which the two states meet, with the carrier at its band's edge. Tunnelling or a crossing off the line can make a real activation energy far lower, and a repulsive centre's field adds to it. Marcus's is (released − λ)²/4λ, for the mean relaxation energy λ, where the two are within twofold. A capture is inverted if it releases more than the final charge's relaxation energy. Light's energies are vertical ones, between the level and that band's edge. They're given where they lie in the gap and both charges keep the carrier on the defect, and don't show that it glows. A width is at half height, for a Gaussian. It takes one vibration along the line for all those in the cell, and so is narrower than they would give wherever soft and stiff ones both take part. A cross-section is for direct capture by many phonons alone, into one final structure, and is the coefficient over √(3kT/m), with the density-of-states mass. It leaves out capture through excited or hydrogen-like states, other vibrations, Auger capture and light, so a real one can be far larger. The carrier is taken to be in its band, though many oxides trap holes by themselves. A host's atom between the sites, with an empty site beside it, has sometimes just swung aside by about 1 Å, with its bonds whole. A small v is a vacancy.", "band_gap_eV": {"HSE06": 8.11, "DD-r²SCAN": 10.15, "HISS": 9.45, "r²SCAN": 7.15}, "level_above_valence_band_eV": {"HSE06": 4.99, "DD-r²SCAN": 6.16, "HISS": 5.61, "r²SCAN": 4.36}, "distance_between_the_minima_u½Å": {"HSE06": 2.16, "DD-r²SCAN": 1.96, "HISS": 2.19, "r²SCAN": 2.68}, "longest_move_of_an_atom_Å": {"HSE06": 0.22, "DD-r²SCAN": 0.19, "HISS": 0.22, "r²SCAN": 0.28}, "part_of_each_relaxation_energy_from_ions_beyond_the_cell_eV": 0.39, "states": [{"charge": 0, "net_spin_μB": 1, "structure_in_HSE06": "One C lies on a 4-fold site of O, with 1 Cu at 1.90 Å and 4 Al at 1.90 to 1.99 Å. One Cu lies between the sites, with 1 C at 1.90 Å, 5 O at 2.03 to 2.10 Å and 2 Al at 2.21 to 2.23 Å. Those two atoms are 1.90 Å apart.", "relaxation_energy_eV": {"HSE06": 1.24, "DD-r²SCAN": 1.3, "HISS": 1.3, "r²SCAN": 1.3}, "phonon_energy_meV": {"HSE06": 41, "DD-r²SCAN": 47, "HISS": 42, "r²SCAN": 35}, "Huang_Rhys_factor": {"HSE06": 24.0, "DD-r²SCAN": 23.0, "HISS": 25.0, "r²SCAN": 29.0}}, {"charge": -1, "net_spin_μB": 0, "structure_in_HSE06": "One Cu lies between the sites, with 1 C at 1.90 Å, 5 O at 2.02 to 2.29 Å and 3 Al at 2.17 to 2.61 Å. Those two atoms are 1.90 Å apart.", "relaxation_energy_eV": {"HSE06": 1.15, "DD-r²SCAN": 1.23, "HISS": 1.21, "r²SCAN": 1.14}, "phonon_energy_meV": {"HSE06": 36, "DD-r²SCAN": 42, "HISS": 37, "r²SCAN": 29}, "Huang_Rhys_factor": {"HSE06": 25.0, "DD-r²SCAN": 24.0, "HISS": 26.0, "r²SCAN": 29.0}}], "electron_capture": {"reaction": "C_O–Cu_i(0) + e⁻ → C_O–Cu_i(-1)", "centre": "neutral", "energy_released_eV": {"HSE06": 3.13, "DD-r²SCAN": 3.99, "HISS": 3.84, "r²SCAN": 2.79}, "Marcus's_barrier_eV": {"HSE06": 0.78, "DD-r²SCAN": 1.46, "HISS": 1.32, "r²SCAN": 0.51}, "emitted_light_eV": {"HSE06": 1.97, "DD-r²SCAN": 2.76, "HISS": 2.62, "r²SCAN": 1.65}, "its_width_at_0_K_eV": {"HSE06": 0.62, "DD-r²SCAN": 0.65, "HISS": 0.63, "r²SCAN": 0.59}, "absorbed_light_that_frees_the_carrier_eV": {"HSE06": 4.37, "DD-r²SCAN": 5.29, "HISS": 5.14, "r²SCAN": 4.09}, "direct_multiphonon_cross_section_at_300_K_cm²": {"HSE06": 5.3e-23, "DD-r²SCAN": "under 1e-24", "HISS": "under 1e-24", "r²SCAN": 2.6e-21}, "in_HSE06": {"coupling_eV_per_u½Å": 0.0085, "coupling_taken_at": "C_O–Cu_i(-1)", "Sommerfeld_factor_at_300_K": 1.0, "coefficient_at_300_K_cm³_per_s": 1e-15, "cross_section_cm²": {"150 K": 2.3e-23, "450 K": 2.1e-22}, "its_activation_energy_near_300_K_eV": 0.06}}, "hole_capture": {"reaction": "C_O–Cu_i(-1) + h⁺ → C_O–Cu_i(0)", "centre": "attractive", "energy_released_eV": {"HSE06": 4.99, "DD-r²SCAN": 6.16, "HISS": 5.61, "r²SCAN": 4.36}, "barrier_rests_on_an_extended_curve_in": "HSE06, DD-r²SCAN, HISS and r²SCAN", "barrier_on_the_curves_eV": {"HSE06": "over 2.5", "DD-r²SCAN": "over 2.5", "HISS": "over 2.5"}, "Marcus's_barrier_eV": {"HSE06": "over 2.5", "DD-r²SCAN": "over 2.5", "HISS": "over 2.5", "r²SCAN": 2.02}, "emitted_light_eV": {"HSE06": 3.74, "DD-r²SCAN": 4.86, "HISS": 4.31, "r²SCAN": 3.06}, "its_width_at_0_K_eV": {"HSE06": 0.64, "DD-r²SCAN": 0.67, "HISS": 0.65, "r²SCAN": 0.62}, "absorbed_light_that_frees_the_carrier_eV": {"HSE06": 6.14, "DD-r²SCAN": 7.39, "HISS": 6.82, "r²SCAN": 5.5}, "doubts_on_the_cross_section": "In HSE06 the capture releases over three times its relaxation energy, where one vibration gives far too little, and other routes usually take over. An attractive centre often captures much faster through its hydrogen-like states.", "direct_multiphonon_cross_section_at_300_K_cm²": {"HSE06": "under 1e-24", "DD-r²SCAN": "under 1e-24", "HISS": "under 1e-24", "r²SCAN": "under 1e-24"}, "in_HSE06": {"coupling_eV_per_u½Å": 0.021, "coupling_taken_at": "C_O–Cu_i(0)", "Sommerfeld_factor_at_300_K": 15.0}}, "agreement_between_methods": {"the_level_lies": {"in the gap's upper half": "HSE06, DD-r²SCAN, HISS and r²SCAN"}, "the_lower_barrier_on_the_curves_is": {"the electron's": "HSE06, DD-r²SCAN, HISS and r²SCAN"}, "the_electron's_capture_is": {"inverted": "HSE06, DD-r²SCAN, HISS and r²SCAN"}, "the_hole's_capture_is": {"inverted": "HSE06, DD-r²SCAN, HISS and r²SCAN"}, "range_of_λ_among_the_hybrids_as_percent_of_its_mean": 5}, "atoms_in_HSE06": {"orbital_that_takes_the_carrier": "By Löwdin's projections at x = 0.5 and one k-point, which can make like atoms differ, it has 35% on Cu1 (mostly d) and 34% on C1 (mostly p), and 0% on the half of the atoms that is furthest from the defect.", "bonds_and_near_distances_that_change_most_Å_from_0_to_-1": ["O3–Cu1 2.060 → 2.290", "Al1–O4 2.145 → 2.292", "O1–Cu1 2.033 → 2.173", "O2–Cu1 2.055 → 2.186", "Al2–O5 2.096 → 2.195", "O4–Cu1 2.099 → 2.024"], "columns": "atom | place at x = 0, in Å from the defect's middle | move to x = 1, in Å | moments at x = 0 and 1, in μB | Bader charges likewise", "nearest_atoms": ["C1 | -0.37 0.70 -0.53 | -0.03 0.07 -0.06 | 0.25 0.00 | -2.49 -2.76", "Cu1 | 0.37 -0.70 0.53 | -0.21 0.03 0.00 | 0.42 0.00 | 0.72 0.37", "Al1 | -2.08 0.64 0.29 | 0.01 0.04 -0.07 | 0.02 0.00 | 2.54 2.53", "Al2 | 0.32 -0.69 -1.68 | 0.06 0.04 0.05 | 0.02 0.00 | 2.54 2.52", "Al3 | 0.40 1.97 -1.81 | -0.04 0.02 -0.01 | 0.03 0.00 | 2.56 2.55", "Al4 | 0.29 2.03 0.79 | 0.01 -0.04 -0.02 | 0.02 0.00 | 2.56 2.55", "O1 | 1.11 -2.21 1.68 | 0.01 -0.03 0.01 | 0.02 0.00 | -1.67 -1.69", "O2 | 1.30 0.67 1.75 | 0.05 0.00 0.03 | 0.04 0.00 | -1.67 -1.70", "O3 | 2.11 -0.84 -0.55 | 0.04 -0.03 -0.01 | 0.04 0.00 | -1.67 -1.71", "O4 | -1.32 -0.71 1.78 | -0.04 -0.05 0.09 | 0.03 0.00 | -1.67 -1.67", "O5 | -0.58 -2.22 -0.56 | -0.03 -0.07 0.00 | 0.03 0.00 | -1.68 -1.69", "Al5 | 0.35 -0.73 2.76 | 0.03 -0.01 -0.04 | 0.00 0.00 | 2.57 2.57"]}, "curves_in_HSE06": {"columns": "x | Q in u½Å | the cell's energy in eV above its own minimum, of C_O–Cu_i(0) | of C_O–Cu_i(-1). Brackets mark a point that the curve leaves out, as one charge's electrons are changing their state there or before it, and a dash one that wasn't obtained.", "points": ["-1.53 | -3.30 | 2.620 | 5.397", "-1.15 | -2.48 | 1.417 | 3.769", "-0.78 | -1.67 | 0.616 | 2.497", "-0.39 | -0.85 | 0.152 | 1.503", "0.00 | 0.00 | 0.000 | 0.760", "0.25 | 0.54 | 0.057 | 0.423", "0.50 | 1.08 | 0.223 | 0.187", "0.75 | 1.62 | 0.490 | 0.046", "1.00 | 2.16 | 0.849 | 0.000", "1.43 | 3.10 | 1.665 | 0.138", "1.91 | 4.12 | (2.761) | 0.598", "2.39 | 5.16 | – | 1.402", "2.89 | 6.24 | – | 2.606"]}, "host_crystal": {"primitive_cell_Å": ["-4.7596 0.0000 0.0000", "2.3798 -4.1219 0.0000", "-2.3798 1.3740 4.3321"], "supercell_matrix": [[-2, -3, -1], [0, 2, -1], [3, 0, -1]], "nearest_image_Å": 12.7, "means_over_directions_in_r²SCAN": {"optical_permittivity": 3.1, "static_permittivity": 10.1, "mean_longitudinal_optical_phonon_meV": 108}, "masses_of_one_band_and_valley_in_HSE06": {"electron": {"density_of_states": 0.38, "harmonic_mean": 0.38}, "hole": {"density_of_states": 2.1, "harmonic_mean": 0.9}}}, "run_times": ["HSE06 relaxation and search for lower electronic states in our DFT code, 3 runs (191 atoms): 21 to 25 s each on one H100.", "HSE06 in our DFT code: both charges' relaxations, the points of both curves, and the searches for lower electronic states (191 atoms): 144 s on one H100.", "HSE06 relaxation of the perfect supercell, and band edges in the primitive cell, in our DFT code (190 atoms): 22 s on one H200.", "HSE06 electron–phonon couplings with the band edges in our DFT code (191 atoms): 123 s on one H100.", "DD-r²SCAN in our DFT code: both charges' relaxations, the points of both curves, and the searches for lower electronic states (191 atoms): 212 s on one H100.", "DD-r²SCAN relaxation of the perfect supercell, and band edges in the primitive cell, in our DFT code (190 atoms): 14 s on one H200.", "HISS in our DFT code: both charges' relaxations, the points of both curves, and the searches for lower electronic states (191 atoms): 255 s on one H100.", "HISS relaxation of the perfect supercell, and band edges in the primitive cell, in our DFT code (190 atoms): 28 s on one H200.", "r²SCAN in our DFT code: both charges' relaxations, the points of both curves, and the searches for lower electronic states (191 atoms): 572 s on 32 vCPUs (Intel Xeon 6975P-C).", "r²SCAN relaxation of the perfect supercell, and band edges in the primitive cell, in our DFT code (190 atoms): 12 s on 32 vCPUs (AMD EPYC)."]}